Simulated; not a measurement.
{"material": "amorphous Ge₅₆Ti₄₄ oxide", "family": "optical oxide films and glasses", "design": {"base": "Ge", "second": "Ti", "second_percent": 44, "third": null, "third_percent": 0, "fourth": null, "fourth_percent": 0}, "nominal_atomic_percent": {"Ge": 18.67, "O": 66.67, "Ti": 14.67}, "method": "One cell of this glass, which learned potentials quenched from the melt and DFT then relaxed. One cell's values scatter about the glass's. Springs kept the hot anions from pairing. So fast a quench leaves more disorder than a real glass has, and the composition may really crystallise or unmix. VASP then calculated the cells in r²SCAN+rVV10 at one k-point, without spin. A cell counts as relaxed if no force is over 0.15 eV/Å. A learned potential proposes how the ions follow a strain or a field, and directions in which it slides are pinned. That can leave one cell's modulus a fifth too high. The moduli are Voigt's averages, an upper bound. Neighbours are counted within 1.32 times the cation's usual distance to its three nearest anions, and their means are over the cations. The mean bond length averages each kind of bond's median. The formation energy is from the elements' crystals and molecules, whose runs had their own cutoff and k-meshes, with no correction. The electrons' responses are plain r²SCAN's. The spectrum is of independent electrons on a finer mesh, with the empty bands raised by HSE06's shift. Tauc's line is fitted where α is 30,000 to 200,000 per cm, and no gap is given where it ends well below the cells' lowest transitions. The index is at 633 nm, from ε∞ in a finite field, with that spectrum's dispersion.", "check_against_measurements": {"summary": "Against measurements on dense films and bulk glasses of oxides and oxynitrides, this method's mean error, and its root-mean-square error in a change, were: density 1% low and 5% (45 cases); Young's modulus 18% low and 21% (29 cases); index 1% high and 3% (34 cases); dielectric constant κ 3% low and 37% (76 cases); Tauc gap 13% low and 23% (31 cases, and 1 with no value). Over amorphous materials of all sorts, they were 1% high and 2% for 50 bond lengths, and 1% high and 13% for 53 coordination numbers. No formation energy or thermal conductivity was compared.", "properties": {"density": {"bar": "met", "least_change_taken_as_resolved": "12%"}, "Young's modulus": {"bar": "missed, with an error in a change of 21% (23% among films), against a bar of 11% and 64% for predicting no change", "least_change_taken_as_resolved": "26%"}, "refractive index": {"bar": "missed, with an error in a change of 4.1% among films, against a bar of 3.5% and 19% for predicting no change", "least_change_taken_as_resolved": "7%"}, "dielectric constant κ": {"bar": "missed, with an error in a change of 37% (45% among films), against a bar of 15% and 90% for predicting no change", "least_change_taken_as_resolved": "57%"}, "Tauc gap": {"bar": "missed, with an error in a change of 23%, against a bar of 9% and 39% for predicting no change", "least_change_taken_as_resolved": "26%"}, "mean bond length": {"bar": "missed, with an error in a change of 2.7% among films, against a bar of 2% and 22% for predicting no change", "least_change_taken_as_resolved": "4%"}, "mean coordination number": {"bar": "missed, with an error in a change of 13% (15% among films), against a bar of 10% and 69% for predicting no change", "least_change_taken_as_resolved": "17%"}}}, "atoms_in_the_cell": {"Ge": 19, "O": 68, "Ti": 15}, "density_g_per_cm3": 3.861, "youngs_modulus_gpa": 69.897, "mean_coordination": 4.5, "mean_bond_length_angstrom": 1.809, "formation_energy_ev_per_atom": -2.402, "bulk_modulus_gpa": 57.674, "shear_modulus_gpa": 26.925, "failures": [], "structure_from_the_learned_potential": {"cubic_cell_side_angstrom": 11.105, "positions_angstrom": {"Ge": [[2.634, 6.162, 2.404], [9.959, 7.409, 7.848], [0.814, 9.577, 6.799], [10.689, 0.114, 10.215], [7.199, 6.927, 1.864], [4.019, 8.448, 0.367], [0.913, 5.566, 4.708], [6.534, 8.896, 6.739], [6.304, 4.389, 8.348], [7.153, 10.057, 1.035], [8.267, 0.251, 8.062], [11.1, 2.704, 3.259], [9.582, 4.309, 8.295], [6.873, 4.845, 5.493], [1.248, 3.885, 7.504], [9.317, 10.516, 3.256], [5.487, 1.428, 8.129], [6.273, 2.192, 1.058], [9.876, 1.016, 5.681]], "O": [[3.38, 5.542, 10.505], [8.409, 6.484, 3.059], [10.707, 6.688, 4.389], [10.283, 5.72, 7.51], [9.682, 2.505, 2.274], [10.103, 7.484, 1.266], [1.042, 6.282, 1.731], [9.278, 8.162, 6.471], [9.77, 4.933, 1.243], [3.912, 7.023, 1.638], [10.782, 3.151, 7.806], [5.797, 5.125, 6.869], [3.106, 7.589, 8.381], [5.028, 3.428, 0.603], [1.604, 5.159, 8.602], [4.083, 0.596, 8.761], [9.424, 10.646, 9.154], [2.329, 2.552, 7.706], [4.62, 2.987, 4.347], [0.118, 4.482, 3.488], [5.257, 3.059, 8.735], [5.727, 0.272, 3.795], [6.66, 7.821, 8.138], [3.381, 4.504, 2.224], [6.094, 0.41, 0.975], [9.24, 8.895, 3.788], [5.597, 1.312, 6.42], [9.673, 4.481, 10.048], [1.386, 2.458, 2.233], [6.09, 5.555, 1.697], [5.413, 7.386, 10.918], [4.263, 9.636, 1.613], [1.476, 4.519, 5.92], [4.908, 9.453, 6.917], [2.338, 8.056, 10.935], [10.808, 10.882, 6.484], [8.684, 0.537, 4.465], [7.659, 10.21, 6.922], [0.296, 6.859, 10.293], [6.886, 8.136, 5.221], [3.895, 1.498, 1.86], [8.63, 10.757, 1.659], [7.26, 9.372, 10.532], [11.079, 9.85, 0.119], [10.963, 2.184, 4.93], [2.498, 2.48, 10.638], [0.317, 8.363, 8.008], [2.418, 6.266, 4.136], [8.965, 7.242, 9.299], [5.827, 5.358, 4.165], [1.144, 8.932, 5.217], [6.489, 2.756, 2.712], [2.846, 10.833, 3.781], [11.018, 10.997, 3.256], [6.78, 8.636, 2.068], [6.919, 0.876, 8.978], [1.058, 0.431, 9.359], [8.301, 5.789, 5.599], [10.278, 1.687, 10.852], [4.27, 9.464, 10.003], [7.93, 6.761, 0.258], [6.244, 5.422, 9.747], [8.893, 1.525, 7.032], [7.946, 3.878, 7.983], [7.707, 2.721, 0.202], [7.268, 3.166, 5.218], [1.441, 8.788, 2.278], [2.272, 10.165, 7.509]], "Ti": [[6.013, 1.884, 4.739], [10.284, 6.122, 2.558], [1.328, 9.891, 3.684], [9.423, 3.06, 0.543], [4.326, 11.04, 2.735], [3.715, 9.345, 8.281], [9.76, 6.269, 10.846], [0.674, 8.277, 0.707], [2.489, 1.47, 9.13], [8.592, 7.52, 4.902], [2.893, 2.811, 1.269], [5.019, 5.428, 0.075], [7.019, 7.694, 9.877], [2.159, 6.584, 9.524], [5.186, 4.13, 3.037]]}}, "structure_relaxed_by_dft": {"cubic_cell_side_angstrom": 11.107, "positions_angstrom": {"Ge": [[2.649, 6.202, 2.421], [9.97, 7.428, 7.871], [0.805, 9.616, 6.826], [10.681, 0.088, 10.244], [7.173, 6.928, 1.869], [4.021, 8.431, 0.387], [0.922, 5.564, 4.733], [6.541, 8.869, 6.754], [6.318, 4.401, 8.298], [7.113, 10.073, 1.034], [8.26, 0.243, 8.08], [11.089, 2.709, 3.254], [9.599, 4.313, 8.285], [6.931, 4.852, 5.468], [1.272, 3.843, 7.52], [9.316, 10.523, 3.245], [5.482, 1.426, 8.132], [6.277, 2.226, 1.032], [9.857, 1.034, 5.692]], "O": [[3.38, 5.549, 10.6], [8.411, 6.475, 3.041], [10.726, 6.702, 4.377], [10.319, 5.739, 7.534], [9.668, 2.509, 2.269], [10.097, 7.473, 1.262], [1.052, 6.286, 1.73], [9.3, 8.167, 6.474], [9.82, 4.923, 1.236], [3.909, 7.17, 1.782], [10.784, 3.14, 7.782], [5.828, 5.163, 6.824], [3.054, 7.518, 8.378], [5.032, 3.428, 0.509], [1.623, 5.057, 8.693], [4.101, 0.578, 8.781], [9.411, 10.631, 9.18], [2.321, 2.477, 7.69], [4.623, 3.015, 4.392], [0.11, 4.486, 3.515], [5.251, 3.083, 8.681], [5.716, 0.313, 3.739], [6.668, 7.786, 8.148], [3.401, 4.538, 2.208], [6.095, 0.454, 0.933], [9.261, 8.889, 3.767], [5.605, 1.28, 6.418], [9.675, 4.475, 10.046], [1.37, 2.495, 2.202], [6.053, 5.558, 1.683], [5.412, 7.357, 10.937], [4.29, 9.738, 1.521], [1.519, 4.538, 5.957], [4.904, 9.402, 6.92], [2.335, 8.027, 10.953], [10.817, 10.938, 6.525], [8.675, 0.524, 4.47], [7.658, 10.188, 6.947], [0.294, 6.838, 10.291], [6.916, 8.103, 5.236], [3.895, 1.582, 1.878], [8.603, 10.767, 1.655], [7.236, 9.366, 10.536], [11.054, 9.83, 0.165], [10.949, 2.203, 4.933], [2.496, 2.455, 10.613], [0.306, 8.412, 8.044], [2.431, 6.255, 4.161], [8.967, 7.251, 9.322], [5.874, 5.384, 4.148], [1.124, 8.96, 5.237], [6.459, 2.808, 2.689], [2.83, 10.854, 3.756], [11.02, 11.02, 3.24], [6.757, 8.642, 2.073], [6.916, 0.889, 8.995], [1.063, 0.353, 9.396], [8.379, 5.769, 5.572], [10.288, 1.687, 10.844], [4.246, 9.408, 9.974], [7.92, 6.731, 0.267], [6.27, 5.428, 9.708], [8.859, 1.529, 7.043], [7.961, 3.895, 7.944], [7.714, 2.765, 0.186], [7.282, 3.158, 5.198], [1.426, 8.784, 2.3], [2.288, 10.183, 7.521]], "Ti": [[6.003, 1.89, 4.748], [10.289, 6.124, 2.564], [1.317, 9.902, 3.69], [9.436, 3.066, 0.531], [4.296, 11.085, 2.708], [3.691, 9.262, 8.271], [9.754, 6.255, 10.855], [0.672, 8.258, 0.727], [2.486, 1.4, 9.125], [8.626, 7.524, 4.905], [2.87, 2.853, 1.228], [5.067, 5.375, 0.026], [7.017, 7.684, 9.892], [2.148, 6.533, 9.57], [5.17, 4.161, 3.065]]}}, "run_times": ["melt and quench on the learned potential PET-MAD-S 1.6 (with VASP's single points, to correct its pressure), 6 runs (102 atoms): 5,621 to 11,117 s each on 4 vCPUs (AMD EPYC, Intel Xeon).", "r²SCAN+rVV10 relaxation in VASP, 6 runs (102 atoms): 850 to 3,802 s each on 16 vCPUs (AMD EPYC, Intel Xeon).", "r²SCAN response to a field in VASP, 4 runs (102 atoms): 1,979 to 2,635 s each on 16 vCPUs (AMD EPYC, Intel Xeon).", "r²SCAN+rVV10 force constants in VASP, 4 runs (102 atoms): 1,360 to 2,421 s each on 16 vCPUs (AMD EPYC, Intel Xeon).", "r²SCAN+rVV10 elastic constants in VASP, 6 runs (102 atoms): 1,976 to 6,214 s each on 16 vCPUs (AMD EPYC, Intel Xeon).", "HSE06 levels in VASP, 4 runs (102 atoms): 368 to 459 s each on 16 vCPUs (AMD EPYC).", "r²SCAN optical spectrum in VASP, 4 runs (102 atoms): 670 to 1,221 s each on 16 vCPUs (AMD EPYC, Intel Xeon)."]}